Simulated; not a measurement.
{"formula": "Ta3Sn", "space_group": "Pm-3n", "property": "optical response and colour of a metal", "method": {"name": "r²SCAN", "program": "dft", "known_error": "In our tests on 21 metals, its reflectance near 633 nm missed the measured one by 4 percentage points in the median, but by 19 to 28 in copper, TiN and AuAl₂, and in an earlier test by 38 in VN."}, "notes": ["The spectrum is that of independent particles, without local fields or spin–orbit coupling. The free electrons' damping isn't calculated, but taken as 0.1 eV. The transitions between bands are smeared by 0.1 eV, and their lifetimes, which would smooth peaks and dips, are left out.", "A reflectance is a flat surface's at normal incidence, and the colour is that of its mirror reflection in daylight. They and ε are means over polarisations. The film is free-standing and has that mean ε, and the sunlight is AM1.5G. The sphere is far smaller than the wavelength, and a value for a range is a mean over photon energy. The dip is the lowest clear local minimum from 390 to 750 nm, and its place is only rough.", "The lowest plasmon is taken as the first energy at which ε₁ rises through zero with an ε₂ under 2, or under 5 if that zero is sharp. The strongest peak of energy loss can lie far higher. Over 8 eV ε₁ often grazes zero, so the plasmon can be many eV wide, and another zero could have counted. Its energy hasn't been tested against measurement."], "values": {"unscreened_plasma_energy_of_free_electrons_eV": 3.89, "lowest_plasmon_eV": 19.63, "interband_onset_eV": null, "reflectance_percent": {"450 nm": 51, "550 nm": 55, "633 nm": 57, "650 nm": 57}, "permittivity_at_633_nm": {"ε1": 4.7, "ε2": 28}, "dip_in_reflectance": {"wavelength_nm": 400, "reflectance_percent": 47}, "interband_ε2": {"0.5 eV": 54, "0.75 eV": 41, "1 eV": 24, "1.25 eV": 23, "1.5 eV": 28, "2 eV": 27, "3 eV": 16, "5 eV": 12}, "colour_CIELAB": {"L*": 79, "a*": 0, "b*": 4, "C*": 4}, "sunlight_absorbed_by_an_opaque_piece_percent": 44, "daylight_through_a_10_nm_film_percent": 18, "absorption_of_a_small_sphere_in_water_um2_per_um3": {"400 to 700 nm": 12, "700 to 1350 nm": 4.5}, "mean_interband_ε2_from_800_to_2500_nm": 32}, "structure": {"cell": {"a": 5.293}, "sites": [["Ta", "6c", 0.25, 0, 0.5], ["Sn", "2a", 0, 0, 0]], "relaxed_in": "r²SCAN", "starting_structure": "a measured one from the Crystallography Open Database"}, "ground_state": {"method": "r²SCAN", "program": "dft", "energy_above_hull_meV_per_atom": 0, "magnetic_order": "none"}, "notes_on_the_results": {"notes": ["The mean ε₁ first rises through zero at 1.06 eV, but with an ε₂ of 22 that is too damped to count as a plasmon. The lowest zero that is sharp, or has little loss, is the plasmon at 19.63 eV.", "Up to 8 eV, the mean ε₂ of the transitions between bands has a local peak of 29 at 1.6 eV. It is already over 1 at 0.3 eV, the lowest energy that is looked at, so no onset is given. A clear window, in which it stays under 1 just above the plasmon, is looked for only where the plasmon lies under 5 eV.", "The absorption of a small sphere of it in water has no strong, clear peak between 0.5 and 5 eV, but rises to 41 μm² per μm³ by 5 eV. The sphere's plasmon needs ε₁ near −3.5 and a small ε₂."]}, "run_times": {"this_property": ["r²SCAN single point with independent-particle optics (8 atoms, 500 k-points, 74 empty bands): 2.5 min on 4 vCPUs (AMD EPYC)."]}}